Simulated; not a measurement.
{"formula": "KNa2Ni2O4", "space_group": "P2_1/c", "property": "electric field gradients and quadrupole couplings", "method": {"name": "r²SCAN+U (U = 2.4 eV on Ni)", "program": "our DFT code", "known_error": "In our tests on 74 crystals, none a known magnet or with a U, 83 quadrupole couplings lay typically 10% from the measured ones, but small ones can be far off, and in four salts with nearly degenerate d orbitals Fe's Mössbauer splittings were mostly 1.6 to 3 times too large."}, "notes": ["The gradients are for atoms at rest. Vzz is the tensor's principal value of largest size. A coupling is the size of eQVzz/h, for the isotope's tabulated quadrupole moment Q (Stone, IAEA, INDC(NDS)-0833, 2021). A site's number counts its element's sites in the structure's order.", "The gradients are those of the magnetic state, whose order, uneven filling of the orbitals or slight distortion can give a site a gradient or an asymmetry that the structure's symmetry forbids. Where it makes a site's atoms differ, the largest is given. An NQR line leaves out the hyperfine field of that order, which would split it.", "The remaining notes are on the crystal's structure and ground state.", "In our tests on oxides, the gap in r²SCAN with a U missed measured ones by 0.5 eV on average, and was about as often too wide as too narrow.", "r²SCAN+U can choose the wrong magnetic order, or give one to a crystal that really has none."], "caution": "Some of these results are doubtful; see the notes after them.", "structure": {"cell": {"a": 5.7, "b": 10.695, "c": 9.013, "beta": 114.81}, "sites": [["K", "4e", 0.1737, 0.1105, 0.4574], ["Na", "4e", 0.1127, 0.7007, 0.3753], ["Na", "4e", 0.1144, 0.0792, 0.8946], ["Ni", "4e", 0.4573, 0.5833, 0.6976], ["Ni", "4e", 0.4934, 0.6658, 0.2391], ["O", "4e", 0.2247, 0.7169, 0.6589], ["O", "4e", 0.2364, 0.0509, 0.1786], ["O", "4e", 0.2947, 0.5417, 0.2516], ["O", "4e", 0.3048, 0.2108, 0.7716]], "relaxed_in": "r²SCAN+U (U = 2.4 eV on Ni)", "starting_structure": "a calculated one from the Materials Project"}, "values": {"sites": {"K": {"Vzz_1e21_V_per_m2": -2.61, "asymmetry": 0.48, "isotope": "39K", "quadrupole_coupling_size_MHz": 3.81, "highest_NQR_line_MHz": 1.98}, "Na1": {"Vzz_1e21_V_per_m2": 1.05, "asymmetry": 0.93, "Vzz_axis": "at 73° to its shortest bond (to O)", "isotope": "23Na", "quadrupole_coupling_size_MHz": 2.65, "highest_NQR_line_MHz": 1.5}, "Na2": {"Vzz_1e21_V_per_m2": -0.89, "asymmetry": 0.38, "Vzz_axis": "at 52° to its shortest bond (to O)", "isotope": "23Na", "quadrupole_coupling_size_MHz": 2.24, "highest_NQR_line_MHz": 1.15}, "Ni1": {"Vzz_1e21_V_per_m2": -17.8, "asymmetry": 0.17, "isotope": "61Ni", "quadrupole_coupling_size_MHz": 69.9, "highest_NQR_line_MHz": 35.1}, "Ni2": {"Vzz_1e21_V_per_m2": -9.68, "asymmetry": 0.88, "isotope": "61Ni", "quadrupole_coupling_size_MHz": 37.9, "highest_NQR_line_MHz": 21.3}, "O1": {"Vzz_1e21_V_per_m2": -6.44, "asymmetry": 0.64, "isotope": "17O", "quadrupole_coupling_size_MHz": 3.98, "highest_NQR_line_MHz": 1.12}, "O2": {"Vzz_1e21_V_per_m2": -7.28, "asymmetry": 0.61, "isotope": "17O", "quadrupole_coupling_size_MHz": 4.51, "highest_NQR_line_MHz": 1.27}, "O3": {"Vzz_1e21_V_per_m2": 2.59, "asymmetry": 0.77, "isotope": "17O", "quadrupole_coupling_size_MHz": 1.6, "highest_NQR_line_MHz": 0.439}, "O4": {"Vzz_1e21_V_per_m2": 2.64, "asymmetry": 0.97, "isotope": "17O", "quadrupole_coupling_size_MHz": 1.64, "highest_NQR_line_MHz": 0.435}}}, "ground_state": {"method": "r²SCAN+U", "program": "our DFT code", "energy_above_hull_meV_per_atom": 12, "magnetic_order": "ferromagnetic", "kind_of_order_is_decided_in_this_method": false}, "notes_on_the_results": {"notes": ["The gradient at Ni1 and Ni2 is less sure than the known error says. In our repeats of gradients over 0.3 × 10²¹ V/m² that passed our other checks, our DFT code's and VASP's sizes differed by over a quarter at 17 of 48 sites of Ni and 12 of 44 of Ir, against 4% of all others.", "Where the asymmetry is near 1, Vzz's sign and axis say little.", "The remaining notes are on the crystal's structure and ground state.", "The magnetic order is undecided, since the lowest states are too close to rank with confidence.", "The electrons with a U may settle in several states, and this is the lowest that a search found in this cell."]}, "run_times": {"this_property": ["Our DFT code, r²SCAN+U single point with electric field gradients (36 atoms, 96 k-points, spin-polarised): 89 s on 16 vCPUs (AMD EPYC)."]}}